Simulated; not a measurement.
{"fragment": "SiH3Cl", "formula": "SiH3Cl", "covered_by": "F*, 24 in the cell, or 15.2 a nm²", "face": "MnP-type RhSi(011)", "about": "Part of a network of reactions for the thermal atomic layer deposition of RhSi on itself. The slab was cut from the crystal at rev-vdW-DF2's lattice (a = 5.570, b = 3.107, c = 6.393 Å), and is 7.0 Å thick, with its lowest 50% of atoms held and Si outermost. In rev-vdW-DF2 it had the lowest surface energy of 38 endings of 9 low-index faces that aren't polar, each in its smallest cell, at chemical potentials midway between those of the film's equilibria with its two neighbouring solids. In rev-vdW-DF2's tests of this slab with Cl, CO and an adatom, a finer k-mesh than the energies' moved an energy of adsorption by up to 0.02 eV (1.2%), and more held layers by 0.05 eV (3.8%), where the percentages are of those energies' mean size. The film is taken to be this form of the crystal, though it may grow in another, or be amorphous.", "method": "Plane-wave PAW DFT in our DFT code. rev-vdW-DF2 made the structures and vibrations, from starts that learned potentials proposed, and r²SCAN+rVV10, optB88-vdW and RPBE are single points on those structures. optB88-vdW is close kin to rev-vdW-DF2, so their agreement shows little. RPBE has no dispersion, so it binds large fragments too weakly, to the slab and to each other. A star marks what is adsorbed. Energies are electronic, with no zero-point energy unless they say so. PET-MAD ran with D3 dispersion. The slab is Rh48Si48, with its lowest 48 atoms held, in a cell of 1.58 nm² by 27.5 Å, with a dipole correction. Its k-mesh is 2×2 shifted for structures and 2×2 shifted for energies, which are extrapolated from a Gaussian smearing of 0.2 eV. Each energy had a search for lower electronic states. rev-vdW-DF2's also tested for a magnet, and the other methods have spin only where it found one. In a bond or a structure the slab's atoms are marked (s) and the layer's (l), and z is from the slab's highest atom under the layer alone. Atoms count as bonded within 1.22 times the sum of their covalent radii plus 0.1 Å, and hollows of different stacking aren't told apart. Wavenumbers are with the slab held still, so by the reduced mass the stretch of a bond to one of its atoms is too low, by up to about half where that atom is much the lighter. The layer is held still too, so the stretch of a heavy atom's bond to one of its light atoms can be several times too low. The layer's copies are spectators, and whatever the equation names is added to them. Every structure has that same count, which stay whole on the slab but are arranged anew, and its energy is taken against the layer alone, as its own search arranged it, which needn't be the lowest way. What is added can squeeze the spectators into the rest of a small cell, which can cost more than on a wide face at this coverage. Only a metal atom that is added, bare or in a complex, may bond to spectators, and not if one of its ligands is their like. Any other bond to one counts as another species, and so as another step. Whether such a layer would form, or last at a process's temperature, isn't tested here.", "the_layer_alone_in_rev-vdW-DF2": {"copies_by_their_bonds": {"F to 1 Si": 16, "F to 1 Rh and 1 Si": 4, "F to 2 Rh and 1 Si": 4}, "copies_under_a_slab_atom": 4, "it_rebuilds_the_face": "It moves atoms of the slab by up to about 1.7 Å."}, "known_errors": ["Against 9 binding energies of H, O and small molecules on Ru, Rh and Ir, derived from measurements, the mean absolute error was 0.33 eV (29% of the mean size) in rev-vdW-DF2, 0.49 (43%) in r²SCAN+rVV10, 0.33 (29%) in optB88-vdW and 0.29 (25%) in RPBE. In rev-vdW-DF2, all of them were too strong. RPBE's error is mostly that of NH₃ and two alkanes, which it binds too weakly or not at all. In rev-vdW-DF2, 7 differences between them of over 0.2 eV (0.61 on average) were 25% off, and 100% had the right sign. So rev-vdW-DF2 missed our pass mark (0.2 eV and 25%, with differences under 50% off and 85% right in sign). Trends between faces are barely tested. No measured case had a halogen, a precursor or a large ligand, or was on Mo or a compound.", "That check is of clean faces. Among spectators only two values were checked, water's binding among O on Ru and CO's barrier to burning among O on Rh (with 0.44 of a layer, against the measured 0.5), and the mean absolute error was 0.18 eV (20% of the mean size) in rev-vdW-DF2, 0.33 (37%) in r²SCAN+rVV10, 0.18 (21%) in optB88-vdW and 0.27 (30%) in RPBE. These are too few for a pass.", "A lower arrangement may exist. A fragment that is no step's reactant has seldom had such a start.", "Of 161 random states and tops on covered faces, a search twice as long from another seed found one lower by over 0.1 eV for 29 (18%), by 1.12 eV at most, and only a higher one for 25. It found one for 1 of the 2 that had none.", "In 14 random cases with no spin in the narrower cells, VASP's r²SCAN+rVV10 gave the saddles' heights over their two ends within 0.008 eV of this program's on average (1.0% of their mean size), and 0.04 eV at worst."], "search": "The learned potential PET-MAD relaxed 112 starts, and then 64 changes to the lowest. The starts brought the free molecule down onto the layer or into a hole in it, or took its poses from the clean face, so a lower form may lie behind a barrier. One more had DFT's state on the clean face, held while the spectators settled. Some were set aside, as one of the slab's atoms left its site (44 starts); a spectator rose out of contact with the slab (1 start). Another learned potential relaxed the lowest again. DFT relaxed 5 of the proposed structures.", "reaction": "SiH3Cl(g) → SiH3Cl*", "its_energy_eV": {"covered": {"rev-vdW-DF2": -0.26, "r²SCAN+rVV10": -0.3, "optB88-vdW": -0.37, "RPBE": 0.12, "range": "0.49 eV, 187% of their mean size (0.11 eV without RPBE)", "signs": "differ, but only by RPBE's"}, "clean": {"rev-vdW-DF2": -0.61, "r²SCAN+rVV10": -0.69, "optB88-vdW": -0.55, "RPBE": 0.08}}, "rise_from_the_clean_face_eV": {"rev-vdW-DF2": 0.35, "r²SCAN+rVV10": 0.4, "optB88-vdW": 0.19, "RPBE": 0.04, "range": "0.36 eV, 147% of their mean size (0.21 eV without RPBE)", "signs": "agree"}, "in_rev-vdW-DF2": {"bonded": "it lies clear of the slab", "bonded_on_the_clean_face": "Si to 1 Rh; H to 1 Rh", "bonds_to_the_slab_Å": "none, and the nearest contact is 3.76 Å", "own_bonds_Å": {"Si1–H2": 1.49, "Si1–H3": 1.49, "Si1–H4": 1.49, "Si1–Cl5": 2.08}, "bader_charge_e": 0.03, "bader_charges_e": {"Si1": 2.69, "H2": -0.64, "H3": -0.64, "H4": -0.64, "Cl5": -0.74}, "work_function_eV": {"the_layer_alone": 7.17, "with_it": 6.98}, "wavenumbers_cm-1": "25 34 47 49 70 95 511 636 641 914 927 927 2186 2201 2204", "to_the_nearest_spectators_Å": ["H3–F(l) 2.86", "Cl5–F(l) 3.32", "Cl5–F(l) 3.33"], "structure_Å": "Si1 0.00 0.00 3.54; H2 0.15 1.37 2.99; H3 1.22 -0.81 3.29; H4 -0.33 0.04 4.98; Cl5 -1.59 -0.92 2.56; F(l) 2.37 -2.04 0.98; F(l) -4.10 -1.04 0.41; F(l) -1.97 -3.97 1.26"}, "notes": ["SiH3Cl* is bound differently on the clean face (Si to 1 Rh; H to 1 Rh), so the two faces' values are of unlike states."], "doubts": ["Some of these results are doubtful; see the notes after them."], "notes_on_the_results": {"doubts": ["SiH3Cl*, with the layer, moves an atom of the slab by about 2.23 Å, so it doesn't simply lie on the face as that was cut.", "In rev-vdW-DF2 2 of 5 starts of SiH3Cl* didn't stay as they were. The lowest of those moved an atom of the surface by 2.3 Å, 0.37 eV below the given state, which may be short-lived.", "In rev-vdW-DF2 3 of 5 starts of SiH3Cl* on the clean face didn't stay as they were. The lowest of those became SiH2* + Cl* + H*, 1.19 eV below the given state, which may be short-lived.", "The layer itself may not last. In rev-vdW-DF2 a structure of it in which one of the slab's atoms left its site lay 2.40 eV lower, and was set aside."]}, "run_times": ["a search for a fragment's layers with the learned potential PET-MAD (128 atoms): 7,575 s on 16 vCPUs (AMD EPYC).", "anneals by molecular dynamics, and relaxations with a learned potential, and not DFT (120 atoms): 134 s on one shared H100.", "relaxations with a learned potential, and not DFT, 2 runs (120 to 125 atoms): 4 s each on one shared H100.", "rev-vdW-DF2 relaxation of a slab in our DFT code, 10 runs (120 to 125 atoms): 156 to 932 s each on 16 vCPUs (AMD EPYC, Intel Xeon).", "rev-vdW-DF2 single point on a slab in our DFT code, with a search for lower electronic states, 6 runs (120 to 125 atoms): 55 to 1,095 s each on 16 vCPUs (AMD EPYC, Intel Xeon).", "a search for a fragment's poses with the learned potential PET-MAD (101 atoms): 338 s on 16 vCPUs (AMD EPYC).", "a search for a fragment's poses among spectators with the learned potential PET-MAD (125 atoms): 1,687 s on 16 vCPUs (AMD EPYC).", "a search for spectators' places around a held fragment with the learned potential PET-MAD (125 atoms): 493 s on 16 vCPUs (AMD EPYC).", "r²SCAN+rVV10 single point on a slab in our DFT code, with a search for lower electronic states, 3 runs (120 to 125 atoms): 209 to 764 s each on 16 vCPUs (AMD EPYC, Intel Xeon).", "optB88-vdW single point on a slab in our DFT code, with a search for lower electronic states, 3 runs (120 to 125 atoms): 85 to 133 s each on 16 vCPUs (Intel Xeon).", "RPBE single point on a slab in our DFT code, with a search for lower electronic states, 3 runs (120 to 125 atoms): 31 to 39 s each on 16 vCPUs (AMD EPYC).", "rev-vdW-DF2 force constants of an adsorbate by finite differences in our DFT code (125 atoms): 1,215 s on 16 vCPUs (Intel Xeon)."]}